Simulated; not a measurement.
{"formula": "LaCo2Zn2", "space_group": "C2/m", "property": "orbital make-up of the electronic states", "method": {"name": "r²SCAN, with Löwdin's projections of the states", "program": "our DFT code", "known_error": "In our tests on 61 crystals, our DFT code and VASP agreed within 0.05 eV on a centre and 1 point on a share nine times in ten, but another choice of orbitals often changes a share by 10 to 60% of itself, and typically moves a centre by 0.1 eV, or by 0.3 for an early metal's d and 0.7 for a metal's p."}, "notes": ["Our DFT code projects the states on free atoms' orbitals, made orthogonal by Löwdin's method, and our own script averages over energy, so counts and shares are approximate.", "A shell's centre is the mean energy of the middle 80% of its filled states, over all its element's atoms, and its marks are the means around their 10% and 90% points. Its count includes its share of the bonds, so a formally empty shell has one too.", "In our tests against measurement (in arXiv:1505.05245 and arXiv:2007.11150), r²SCAN put the d states of Zn and Cd 1.6 to 3.2 eV too high.", "Energies are from the Fermi level, and states are counted down to −12 eV, or −17 for La 5d and Zn 3d. A shell may have gaps between its marks, so its centre is a mean and needn't be a level. Weight in a distant band can pull a mark far out, and the centre too.", "Densities of states are of both spins, and are converged to about 5%, except beside narrow peaks and in dips. Those at the Fermi level are averaged over about 0.1 eV, so beside a steep edge they take in its tail.", "The rest of the states lies in shells that aren't named, such as most elements' outer s, or in no orbital, as between the atoms. Most metals' empty p shells aren't projected on, so their neighbours' counts and shares take in part of that weight.", "The d shell of La is wide enough to take in part of the neighbours' states, so its weight in the filled states and at the Fermi level can be too high.", "The f shell of La is empty in the free atom, so its count is mixed in from other states, and its weight in the filled states and at the Fermi level depends much on the projection.", "The remaining notes are on the crystal's structure and ground state.", "r²SCAN puts the magnetic metals Cr, Fe and Co too low in energy beside many of their compounds, so one that has been made can seem unstable, most of all where that element is among its competing phases.", "r²SCAN can give a metal moments that are too large, or that the real one lacks, and can choose the wrong order."], "values": {"filled_shells": {"La 5d": {"electrons_per_atom": 2.6, "centre_eV": -2.41, "lower_mark_eV": -5.5, "upper_mark_eV": -0.6}, "La 4f": {"electrons_per_atom": 0.2, "centre_eV": -1.64, "lower_mark_eV": -3.8, "upper_mark_eV": -0.3}, "Co 3d": {"electrons_per_atom": 7.9, "centre_eV": -2.23, "lower_mark_eV": -3.8, "upper_mark_eV": -0.8}, "Zn 3d": {"electrons_per_atom": 10.0, "centre_eV": -7.28, "lower_mark_eV": -7.5, "upper_mark_eV": -6.9}}, "states_at_the_fermi_level_per_eV_per_atom": 0.51, "mean_states_per_eV_per_atom_in_ranges_from_the_fermi_level": {"−1.5 to 0 eV": 0.83, "−0.3 to 0 eV": 0.45, "0 to 0.3 eV": 0.56, "0 to 1.5 eV": 0.79}, "shares_at_the_fermi_level_percent": {"Co 3d": 44, "La 5d": 18, "La 4f": 3, "Zn 3d": 1, "the rest": 34}, "states_at_the_fermi_level_per_eV_per_atom_of_its_element": {"La 5d": 0.45, "La 4f": 0.083, "Co 3d": 0.56, "Zn 3d": 0.012}}, "structure": {"cell": {"a": 10.088, "b": 3.981, "c": 4.737, "beta": 104.99}, "sites": [["La", "2a", 0, 0, 0], ["Co", "4i", 0.261, 0, 0.8951], ["Zn", "4i", 0.3292, 0, 0.4316]], "relaxed_in": "r²SCAN", "starting_structure": "a calculated one from the Alexandria database"}, "ground_state": {"method": "r²SCAN", "program": "our DFT code", "energy_above_hull_meV_per_atom": 157, "magnetic_order": "antiferromagnetic"}, "notes_on_the_results": {"notes": ["Within 1.5 eV of the Fermi level the density of states, per eV and atom and averaged over about 0.1 eV, is highest (1.25) at −1.45 eV. Within 1.5 eV of the Fermi level it is lowest (0.43) at −0.20 eV."]}, "run_times": {"this_property": ["Our DFT code, r²SCAN single point with density of states (10 atoms, 288 k-points, 1,666-point k-mesh for the density of states, spin-polarised): 92 s on 16 vCPUs (AMD EPYC)."]}}